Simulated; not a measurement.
{"material": "amorphous SiO₂/largely crystalline HfO₂ with an oxide layer of 75% Ca and 25% Sc", "family": "dipole layers between amorphous silica and largely crystalline hafnia", "design": {"dopant": "Ca", "codopant": "Sc", "share": 25}, "added_cations_1e14_per_cm2": {"Ca": 5.44, "Sc": 1.81}, "method": "Learned potentials made this structure. NEP89 quenched the two films, and PET-MAD relaxed them, and then, with every mass set to 25 u, melted the middle of the stack at 5000 K, held it at 3200 K for 4.5 ps, cooled it to 1400 K in 9 ps and then to 100 K, and relaxed it. r²SCAN at 500 eV (PAW, Γ point, dipole correction) then relaxed it for up to 12 steps, towards 0.12 eV/Å. Atoms tagged 0 stayed where the potentials put them, and those tagged 2 moved as one body. The undoped stacks' and crystalline oxides' values were calculated beforehand in the DFT code, with the same PAW files. A threshold shift is the vacuum step of a blank, which is the same stack with a layer of HfO₂, less this stack's.", "check_against_measurements": "This method missed its check: for six elements, differences between mean shifts were 0.32 V off, where 0.25 was allowed and predicting no change gives 0.44. That supports a large change's direction, and not its size. The other quantities are unchecked. No measured shift was compared for Ca. Measured with Sc alone, in other stacks: −0.05 V for a whole film of its oxide, with fixed charge taken out (Adachi et al., ECS Transactions 11(4), 157, 2007).", "limits": "There is no silicon channel, gate metal or fixed charge, and the layer was put at the interface by hand. The potentials have no explicit long-range electrostatics. PET-MAD's energies favour large dipoles more than r²SCAN's do, so it probably exaggerates differences between layers. The slab's free faces can set its gap. The melt's height is fixed by an assumed volume for each oxide, which the added thickness mostly repeats.", "note": "This is one small glass. Its step scatters from glass to glass by 0.6 to 1.2 V, depending on the layer, so only the mean of many is a prediction. A state's shares are as the DFT code divides it among the atoms, and another division would give other shares.", "zero_of_the_shifts": "The blank only adds HfO₂ to HfO₂, which should shift nothing, yet its vacuum step lies 0.26 ± 0.05 V from that of the stack with no layer, for an unknown cause. So the zero of these shifts is unsure by about that much, and those from the blank were mostly more negative than the measured ones.", "threshold_shift_of_all_cells_V": {"mean": -0.64, "standard_error": 0.078, "cells": 128, "mean_from_the_stack_with_no_layer": -0.376}, "r2SCAN": {"vacuum_step_hafnia_less_silica_eV": -0.753, "slab_gap_eV": 3.877, "highest_filled_state_shares": {"O": 0.96, "Si": 0.0, "Hf": 0.04, "Ca": 0.0, "Sc": 0.0}, "lowest_empty_state_shares": {"O": 0.38, "Si": 0.01, "Hf": 0.24, "Ca": 0.09, "Sc": 0.29}, "threshold_shift_V": -0.476, "largest_force_left_eV_per_angstrom": 0.366, "dopants": {"Ca": {"effective_coordination_number": 4.96, "oxygen_bond_angstrom": 2.35, "share_of_its_oxygens_on_Si": 0.44, "share_of_its_oxygens_on_Hf": 0.78}, "Sc": {"effective_coordination_number": 4.71, "oxygen_bond_angstrom": 2.091, "share_of_its_oxygens_on_Si": 0.27, "share_of_its_oxygens_on_Hf": 0.82}}, "Si_O_Si_bridges": 41, "oxygens_on_one_Si": 14, "O_O_bonds": 0}, "structure_from_the_learned_potentials": {"cell_angstrom": [10.5, 10.5, 29.0], "elements": "O Si O O Si Si O O O O O Si O Si O Si O O Si O O O O Si Si O Si O Si O Si O O O Si Si O O Si O O O Si O Si O Si Si Si O O O Si Si O O O Si O O O O O O O Si O O O O O O O O O Hf Hf O O O O O O O O Hf O O O O O O O Hf O O O O O O Hf Hf O O O O Hf O Hf Hf O O O Hf Hf O O O O Hf O O O Hf O Hf O O O Hf Hf Hf O Hf O Hf O Hf Hf Hf Hf O O Hf O O O O O Ca Sc Ca O O Ca Ca Ca O Ca Sc O", "tags": "10000011001001100010110110111100101010111001000100110000111000100000101021221112222212211222121221111221111112211112122111212222222222111122111111111111111111111", "positions_angstrom": [[8.175, 9.392, 9.796], [5.124, 1.172, 6.447], [5.323, 3.706, 8.785], [8.865, 1.651, 6.15], [7.66, 2.62, 6.669], [10.136, 1.412, 7.12], [9.023, 4.186, 16.173], [3.882, 0.354, 10.723], [8.237, 4.099, 6.416], [4.528, 6.225, 8.791], [0.918, 8.23, 12.606], [8.641, 9.618, 8.277], [7.549, 8.554, 5.425], [5.298, 0.73, 11.493], [5.133, 3.616, 14.349], [0.167, 6.698, 8.811], [8.772, 8.165, 7.575], [3.753, 8.69, 9.252], [2.947, 10.022, 9.65], [9.89, 0.076, 7.998], [9.254, 3.977, 10.43], [5.337, 1.502, 12.88], [0.75, 8.021, 8.015], [0.406, 8.685, 11.108], [1.417, 9.577, 13.524], [2.434, 0.303, 8.311], [7.151, 8.708, 10.844], [7.702, 7.811, 12.054], [2.151, 4.184, 11.241], [3.376, 4.519, 10.235], [5.025, 7.752, 8.836], [9.002, 6.321, 5.606], [6.145, 1.724, 10.488], [10.246, 2.674, 8.149], [10.05, 0.714, 11.998], [6.013, 2.256, 8.982], [9.067, 1.325, 13.09], [3.163, 4.462, 7.388], [10.251, 2.882, 9.842], [2.924, 3.615, 12.6], [6.225, 9.832, 11.678], [3.552, 1.296, 6.067], [1.809, 5.321, 7.085], [2.962, 9.136, 13.657], [9.44, 5.14, 6.635], [1.423, 5.681, 8.638], [2.34, 0.419, 6.701], [3.498, 3.551, 14.115], [8.935, 7.883, 5.966], [7.305, 10.165, 7.552], [1.597, 9.46, 10.377], [3.064, 2.17, 14.874], [4.047, 4.688, 8.78], [1.264, 8.144, 6.466], [5.156, 1.198, 8.085], [0.493, 4.634, 6.365], [6.156, 7.813, 9.956], [9.32, 5.419, 15.145], [9.979, 1.436, 10.566], [9.471, 5.82, 8.112], [0.996, 1.225, 6.295], [10.416, 8.448, 5.562], [8.698, 4.953, 13.714], [2.024, 6.709, 6.219], [6.22, 2.295, 5.957], [6.49, 9.203, 6.504], [7.465, 2.416, 8.273], [5.609, 8.139, 7.36], [10.342, 7.355, 10.287], [2.268, 9.375, 6.178], [1.288, 3.126, 10.377], [5.518, 10.246, 5.77], [4.353, 4.995, 23.525], [8.356, 7.884, 18.895], [6.837, 10.244, 21.757], [8.312, 3.244, 23.144], [6.637, 6.662, 19.298], [9.619, 2.484, 18.37], [9.678, 9.425, 17.254], [1.587, 3.241, 21.758], [4.355, 8.493, 23.521], [6.834, 3.245, 21.762], [9.56, 3.252, 21.557], [4.355, 1.494, 23.522], [0.441, 5.693, 15.119], [5.722, 4.995, 22.052], [4.312, 10.246, 21.564], [0.533, 4.999, 19.831], [8.582, 6.695, 15.819], [1.587, 6.74, 21.76], [1.913, 1.489, 23.572], [9.607, 1.496, 23.51], [7.255, 1.92, 15.194], [0.474, 4.991, 22.043], [6.481, 9.707, 17.35], [7.167, 8.495, 23.573], [1.912, 4.988, 23.573], [8.404, 5.399, 19.029], [1.318, 10.492, 18.07], [2.819, 2.435, 18.864], [10.013, 10.325, 19.233], [0.477, 8.49, 22.041], [4.309, 6.746, 21.566], [6.318, 6.92, 17.42], [5.843, 8.473, 19.919], [0.674, 1.333, 20.026], [5.377, 1.576, 15.091], [5.368, 1.454, 19.723], [7.884, 8.303, 16.807], [0.477, 1.49, 22.04], [7.168, 1.493, 23.572], [0.32, 8.562, 19.915], [3.701, 4.882, 17.642], [6.409, 10.299, 19.189], [4.716, 3.407, 18.744], [1.913, 8.492, 23.572], [5.419, 10.103, 14.668], [6.836, 6.744, 21.762], [1.59, 10.241, 21.755], [0.863, 3.155, 19.094], [6.321, 3.744, 17.563], [4.59, 1.919, 16.998], [9.606, 4.996, 23.518], [8.253, 3.796, 17.873], [9.607, 8.492, 23.513], [8.313, 6.742, 23.145], [4.307, 3.249, 21.567], [9.56, 6.745, 21.556], [7.165, 4.994, 23.575], [3.058, 3.24, 23.151], [8.314, 10.242, 23.142], [5.724, 1.493, 22.05], [9.563, 10.244, 21.556], [3.06, 10.24, 23.148], [3.021, 4.91, 14.923], [4.061, 8.786, 15.266], [2.603, 7.436, 15.973], [1.972, 5.435, 16.673], [3.059, 6.74, 23.151], [5.725, 8.494, 22.05], [1.202, 8.897, 16.814], [5.641, 4.964, 19.861], [8.182, 0.458, 19.275], [10.018, 6.756, 19.351], [9.727, 9.662, 11.586], [1.247, 5.402, 11.782], [0.781, 6.938, 17.733], [0.664, 9.57, 14.964], [5.429, 7.429, 14.629], [7.51, 2.966, 13.19], [6.71, 8.69, 13.698], [2.901, 0.411, 19.844], [3.04, 10.039, 16.474], [8.012, 9.204, 14.992], [9.079, 0.603, 15.274], [5.384, 5.399, 15.969], [1.954, 6.432, 13.597], [1.301, 3.596, 17.16], [9.382, 5.7, 11.734], [2.673, 1.61, 16.818], [1.035, 0.451, 12.749]]}, "structure_after_r2SCAN": {"cell_angstrom": [10.5, 10.5, 29.0], "elements": "O Si O O Si Si O O O O O Si O Si O Si O O Si O O O O Si Si O Si O Si O Si O O O Si Si O O Si O O O Si O Si O Si Si Si O O O Si Si O O O Si O O O O O O O Si O O O O O O O O O Hf Hf O O O O O O O O Hf O O O O O O O Hf O O O O O O Hf Hf O O O O Hf O Hf Hf O O O Hf Hf O O O O Hf O O O Hf O Hf O O O Hf Hf Hf O Hf O Hf O Hf Hf Hf Hf O O Hf O O O O O Ca Sc Ca O O Ca Ca Ca O Ca Sc O", "tags": "10000011001001100010110110111100101010111001000100110000111000100000101021221112222212211222121221111221111112211112122111212222222222111122111111111111111111111", "positions_angstrom": [[8.212, 9.39, 9.806], [5.124, 1.172, 6.447], [5.323, 3.706, 8.785], [8.865, 1.651, 6.15], [7.66, 2.62, 6.669], [10.136, 1.412, 7.12], [8.687, 3.73, 15.619], [3.858, 0.347, 10.728], [8.237, 4.099, 6.416], [4.528, 6.225, 8.791], [1.071, 8.128, 12.5], [8.641, 9.618, 8.277], [7.549, 8.554, 5.425], [5.301, 0.677, 11.456], [4.893, 3.312, 14.327], [0.167, 6.698, 8.811], [8.772, 8.165, 7.575], [3.753, 8.69, 9.252], [2.938, 10.021, 9.644], [9.89, 0.076, 7.998], [9.267, 3.924, 10.346], [5.418, 1.331, 12.896], [0.75, 8.021, 8.015], [0.436, 8.66, 11.092], [1.411, 9.391, 13.577], [2.434, 0.303, 8.311], [7.173, 8.666, 10.816], [7.65, 7.756, 12.035], [2.143, 4.04, 11.166], [3.382, 4.498, 10.229], [5.025, 7.752, 8.836], [9.002, 6.321, 5.606], [6.131, 1.701, 10.479], [10.246, 2.674, 8.149], [10.067, 0.615, 12.117], [6.013, 2.256, 8.982], [9.078, 1.137, 13.254], [3.163, 4.462, 7.388], [10.255, 2.805, 9.84], [2.869, 3.233, 12.412], [6.179, 9.763, 11.584], [3.552, 1.296, 6.067], [1.809, 5.321, 7.085], [2.876, 8.99, 14.029], [9.44, 5.14, 6.635], [1.423, 5.681, 8.638], [2.34, 0.419, 6.701], [3.284, 3.156, 13.961], [8.935, 7.883, 5.966], [7.305, 10.165, 7.552], [1.566, 9.482, 10.33], [2.884, 1.764, 14.707], [4.047, 4.688, 8.78], [1.264, 8.144, 6.466], [5.156, 1.198, 8.085], [0.493, 4.634, 6.365], [6.203, 7.78, 9.897], [9.052, 5.11, 14.821], [9.999, 1.422, 10.721], [9.471, 5.82, 8.112], [0.996, 1.225, 6.295], [10.416, 8.448, 5.562], [8.429, 4.81, 13.366], [2.024, 6.709, 6.219], [6.22, 2.295, 5.957], [6.49, 9.203, 6.504], [7.465, 2.416, 8.273], [5.609, 8.139, 7.36], [10.352, 7.34, 10.278], [2.268, 9.375, 6.178], [1.325, 3.038, 10.21], [5.518, 10.246, 5.77], [3.884, 4.337, 23.137], [7.937, 7.263, 18.655], [6.369, 9.586, 21.37], [7.844, 2.586, 22.756], [6.303, 5.962, 18.986], [9.083, 1.869, 17.883], [9.332, 8.64, 17.013], [1.119, 2.583, 21.371], [3.887, 7.835, 23.134], [6.366, 2.587, 21.374], [9.091, 2.595, 21.169], [3.887, 0.836, 23.134], [0.159, 5.387, 14.852], [5.254, 4.337, 21.664], [3.844, 9.588, 21.177], [0.069, 4.322, 19.457], [8.269, 6.282, 15.604], [1.119, 6.083, 21.373], [1.444, 0.831, 23.184], [9.139, 0.838, 23.123], [7.103, 1.624, 15.486], [0.006, 4.333, 21.656], [5.661, 8.955, 17.031], [6.698, 7.837, 23.185], [1.444, 4.331, 23.186], [8.019, 4.727, 18.426], [0.546, 10.318, 17.411], [2.322, 1.822, 18.57], [9.493, 9.688, 18.841], [0.009, 7.832, 21.653], [3.84, 6.088, 21.178], [5.924, 6.364, 17.161], [5.407, 7.784, 19.566], [0.155, 0.676, 19.646], [5.188, 1.324, 15.088], [4.938, 0.845, 19.443], [7.462, 7.758, 16.568], [0.009, 0.832, 21.653], [6.7, 0.835, 23.184], [-0.028, 7.976, 19.477], [3.211, 4.282, 17.474], [5.816, 9.632, 18.869], [4.253, 2.791, 18.512], [1.444, 7.834, 23.184], [5.13, 9.884, 14.623], [6.368, 6.086, 21.374], [1.122, 9.584, 21.368], [0.308, 2.482, 18.698], [5.763, 3.279, 17.227], [4.198, 1.28, 16.869], [9.137, 4.338, 23.13], [7.731, 3.09, 17.175], [9.139, 7.834, 23.125], [7.845, 6.084, 22.757], [3.839, 2.591, 21.179], [9.092, 6.087, 21.168], [6.697, 4.336, 23.187], [2.59, 2.582, 22.763], [7.845, 9.584, 22.754], [5.256, 0.835, 21.662], [9.095, 9.587, 21.168], [2.591, 9.582, 22.76], [2.693, 4.485, 14.732], [4.072, 8.475, 15.655], [2.427, 6.988, 15.872], [1.57, 4.856, 16.461], [2.591, 6.082, 22.763], [5.257, 7.836, 21.662], [0.907, 8.322, 16.665], [5.242, 4.316, 19.548], [7.616, -0.338, 18.649], [9.587, 6.081, 18.963], [9.744, 9.575, 11.649], [1.257, 5.23, 11.772], [0.424, 6.299, 17.447], [0.45, 9.174, 14.874], [5.267, 7.204, 14.609], [7.511, 2.74, 13.362], [6.406, 8.535, 13.59], [2.373, -0.313, 19.385], [2.741, 9.34, 17.057], [7.663, 8.948, 14.959], [8.998, 0.161, 15.424], [4.829, 5.04, 15.832], [1.9, 6.301, 13.604], [0.882, 2.996, 16.797], [9.346, 5.635, 11.603], [2.23, 1.099, 16.6], [1.054, 0.306, 12.851]]}, "run_times": ["melt and quench of 2 cells with the learned potential PET-MAD, 64 runs (161 atoms): 2,062 to 7,058 s each on 4 vCPUs (AMD EPYC, Intel Xeon).", "r²SCAN relaxation, 128 runs (161 atoms): 92 to 856 s each on 16 vCPUs (AMD EPYC, Intel Xeon).", "HSE06 single point, 4 runs (161 atoms): 427 to 442 s each on 16 vCPUs (AMD EPYC)."]}